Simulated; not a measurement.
{"formula": "CsBaAs3", "space_group": "C2/m", "property": "spin–orbit splittings at the band edges", "method": {"name": "r²SCAN with spin–orbit coupling", "program": "dft", "known_error": "In our tests on 11 semiconductors with no atom heavier than tellurium, r²SCAN's split-off energies were typically 5% under the measured ones (in Carrier and Wei, arXiv:cond-mat/0403409), while its gaps are usually too narrow, and its spin splittings have had only one test against measurement (Sakano et al., arXiv:1205.3005)."}, "notes": ["The bands, and so the gap, were made self-consistent with spin–orbit coupling, with no atom moved.", "The crystal has an inversion, which with time reversal keeps every level twofold, so no band's spins are split.", "Coordinates of k are in the reciprocal axes of the conventional cell."], "caution": "The crystal's structure or ground state is in some doubt; see the notes after the results.", "values": {"r²SCAN_gap_without_the_coupling_eV": 0.75, "r²SCAN_gap_with_the_coupling_eV": 0.74, "valence_top_at": "near k = (0.01, 0.74, −0.49)", "conduction_bottom_at": "near k = (0.09, 0.01, −0.24)", "valence_spin_splitting_meV": 0, "valence_spin_splitting_coefficient_α_eV_Å": 0, "conduction_spin_splitting_meV": 0, "conduction_spin_splitting_coefficient_α_eV_Å": 0}, "structure": {"cell": {"a": 9.641, "b": 8.702, "c": 9.529, "beta": 119.44}, "sites": [["Cs", "4g", 0, 0.2344, 0], ["Ba", "4i", 0.2609, 0, 0.4857], ["As", "4i", 0.1899, 0, 0.7833], ["As", "8j", 0.0403, 0.2347, 0.6458]], "relaxed_in": "r²SCAN+rVV10", "starting_structure": "a guess, made by putting other elements into another crystal's structure, and relaxing or resizing it with learned potentials"}, "ground_state": {"method": "r²SCAN+rVV10", "program": "dft", "energy_above_hull_meV_per_atom": 16, "magnetic_order": "none"}, "notes_on_the_results": {"notes": ["Without the coupling, neither edge is a threefold level that lies clear of the other bands, so no split-off energy is given.", "The remaining notes are on the crystal's structure and ground state.", "At its size, the gap in r²SCAN+rVV10 is typically 20 to 40% too narrow, by our tests, and can be under half the real one."]}, "run_times": {"this_property": ["r²SCAN single point, 2 runs (10 atoms): 9 s (36 k-points) and 16 s (128 k-points) on 4 vCPUs (AMD EPYC).", "r²SCAN single point with band energies, 3 runs (10 atoms, 72 k-points): from 10 s (bands at 72 k-points) to 16 s (bands at 108 k-points) on 16 vCPUs (AMD EPYC), summing to 36 s.", "r²SCAN+SOC single point with band energies (10 atoms, 45 k-points, with a search for the band edges over many further k-points): 18 s on 16 vCPUs (AMD EPYC).", "Together these used 16 vCPU-minutes."]}}